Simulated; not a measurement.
{"material": "amorphous Ge₂₂As₁₄Se₅₃Te₁₁", "family": "selector and phase-change alloys", "design": {"base": "Se", "second": "Ge", "second_percent": 22, "third": "As", "third_percent": 14, "fourth": "Te", "fourth_percent": 11}, "nominal_atomic_percent": {"As": 14.0, "Ge": 22.0, "Se": 53.0, "Te": 11.0}, "method": "One cell of this glass, which learned potentials quenched from the melt and DFT then relaxed. One cell's values scatter about the glass's. The melts were cooled under a load, which was chosen to bring six trial glasses near their measured densities. So fast a quench leaves more disorder than a real glass has, and the composition may really crystallise or unmix. VASP then calculated the cells in r²SCAN+rVV10 at one k-point, without spin. A cell counts as relaxed if no force is over 0.15 eV/Å. A learned potential proposes how the ions follow a strain or a field, and directions in which it slides are pinned. That can leave one cell's modulus a fifth too high. The moduli are Voigt's averages, an upper bound. Neighbours are counted within 0.4 Å of the sum of their covalent radii but not across four-membered rings, and their means are over the atoms. The mean bond length averages each kind of bond's median. The formation energy is from the elements' crystals and molecules, whose runs had their own cutoff and k-meshes, with no correction. The electrons' responses are plain r²SCAN's. The spectrum is of independent electrons on a finer mesh, with the empty bands raised by HSE06's shift. Tauc's line is fitted where α is 100,000 to 400,000 per cm. The index is at 1550 nm, from that spectrum alone. The index leaves out the defects' absorption, below the Tauc gap or under 0.25 eV in r²SCAN. A nearly gapless cell's index can be a fifth from the others'.", "check_against_measurements": {"summary": "Against measurements on chalcogenide films and glasses, this method's mean error, and its root-mean-square error in a change, were: density 3% low and 4% (32 cases, and 1 with no value); Young's modulus 14% low and 20% (32 cases); index 7% high and 11% (18 cases); dielectric constant κ 4% high and 24% (8 cases, and 2 with no value); Tauc gap 22% low and 29% (27 cases). Over amorphous materials of all sorts, they were 1% high and 2% for 50 bond lengths, and 1% high and 13% for 53 coordination numbers. Between like materials the Tauc gap did no better than predicting no change. There were too few cases to judge dielectric constant κ. No formation energy or thermal conductivity was compared.", "properties": {"density": {"bar": "met", "least_change_taken_as_resolved": "10%"}, "Young's modulus": {"bar": "missed, with an error in a change of 20%, against a bar of 13% and 44% for predicting no change", "least_change_taken_as_resolved": "22%"}, "refractive index": {"bar": "missed, with an error in a change of 11%, against a bar of 3.5% and 22% for predicting no change", "least_change_taken_as_resolved": "13%"}, "mean bond length": {"bar": "missed, with an error in a change of 2.7% among films, against a bar of 2% and 22% for predicting no change", "least_change_taken_as_resolved": "4%"}, "mean coordination number": {"bar": "missed, with an error in a change of 13% (15% among films), against a bar of 10% and 69% for predicting no change", "least_change_taken_as_resolved": "17%"}}, "failed": {"Tauc gap, between like materials": "an error in a change of 29%, against a bar of 9% and 24% for predicting no change"}}, "atoms_in_the_cell": {"As": 14, "Ge": 22, "Se": 53, "Te": 11}, "density_g_per_cm3": 4.274, "youngs_modulus_gpa": 15.543, "mean_coordination": 2.58, "mean_bond_length_angstrom": 2.431, "formation_energy_ev_per_atom": -0.12, "static_dielectric_constant": 8.445, "refractive_index": 2.601, "tauc_gap_ev": 1.498, "bulk_modulus_gpa": 11.43, "shear_modulus_gpa": 6.103, "electronic_dielectric_constant": 6.469, "hse06_gap_between_levels_at_gamma_ev": 1.795, "failures": [], "structure_from_the_learned_potential": {"cubic_cell_side_angstrom": 14.63, "positions_angstrom": {"As": [[8.242, 1.907, 4.917], [13.399, 3.233, 13.603], [0.536, 8.926, 12.541], [10.387, 2.268, 8.253], [0.215, 6.275, 9.812], [14.116, 2.288, 4.327], [2.325, 4.592, 4.715], [7.416, 5.554, 0.096], [5.493, 0.977, 13.895], [5.656, 8.903, 8.481], [10.952, 10.332, 8.108], [8.861, 14.319, 14.109], [4.023, 13.768, 9.1], [13.701, 5.086, 1.793]], "Ge": [[10.265, 4.018, 0.554], [0.357, 3.528, 7.833], [10.112, 13.663, 3.9], [8.247, 3.052, 9.238], [2.933, 8.297, 9.996], [1.301, 11.913, 14.008], [7.938, 14.336, 11.788], [8.262, 4.783, 6.37], [5.577, 0.054, 6.279], [11.481, 12.72, 10.903], [8.734, 7.252, 8.742], [6.529, 8.698, 2.332], [2.608, 12.261, 6.289], [3.614, 6.743, 1.733], [3.361, 9.505, 4.062], [9.605, 9.156, 2.357], [4.496, 13.726, 12.599], [8.82, 12.844, 6.536], [1.055, 12.047, 3.048], [4.156, 4.125, 0.285], [13.489, 1.363, 10.511], [12.123, 10.723, 2.809]], "Se": [[3.689, 11.882, 13.85], [11.318, 2.197, 14.164], [13.829, 1.831, 6.653], [5.61, 8.922, 4.505], [6.322, 12.595, 11.552], [0.872, 2.552, 9.9], [2.327, 9.895, 6.145], [3.253, 11.291, 2.546], [13.722, 7.155, 13.373], [11.025, 13.634, 6.095], [2.092, 7.644, 3.293], [3.563, 1.804, 0.435], [1.883, 12.826, 8.441], [3.071, 0.172, 11.019], [8.342, 7.168, 2.706], [8.094, 4.174, 4.105], [7.827, 10.484, 1.472], [7.479, 14.443, 7.695], [0.948, 9.667, 0.136], [5.016, 4.927, 2.412], [11.288, 10.4, 10.485], [11.847, 12.626, 13.256], [4.945, 8.359, 0.619], [11.71, 13.013, 2.276], [13.591, 5.465, 7.919], [3.989, 1.102, 7.664], [9.584, 12.07, 13.708], [1.136, 13.518, 4.899], [9.707, 1.232, 3.102], [0.233, 12.466, 12.066], [4.233, 10.271, 9.864], [9.655, 5.832, 13.774], [10.612, 9.829, 4.397], [11.528, 9.276, 0.99], [2.563, 7.575, 12.205], [14.514, 2.941, 1.084], [11.411, 4.747, 2.542], [7.527, 8.822, 10.057], [4.931, 12.423, 5.86], [0.804, 8.451, 8.942], [5.968, 1.288, 4.293], [9.664, 14.079, 10.193], [10.95, 7.918, 8.093], [4.464, 6.844, 8.91], [7.698, 7.064, 6.609], [10.534, 4.334, 7.001], [2.459, 4.386, 7.087], [8.048, 12.554, 4.305], [6.665, 3.486, 7.523], [0.438, 13.316, 1.165], [14.23, 10.272, 3.756], [8.614, 10.938, 7.922], [2.193, 5.511, 0.315]], "Te": [[14.223, 4.984, 4.43], [13.196, 13.75, 9.226], [5.554, 4.92, 12.886], [12.606, 6.78, 11.143], [7.893, 3.094, 0.948], [6.681, 13.902, 0.865], [2.092, 2.115, 3.927], [11.517, 3.055, 10.471], [14.323, 0.812, 12.904], [6.864, 1.973, 11.11], [8.657, 5.331, 10.461]]}}, "structure_relaxed_by_dft": {"cubic_cell_side_angstrom": 14.735, "positions_angstrom": {"As": [[8.265, 1.898, 4.983], [13.235, 3.445, 13.799], [0.536, 9.269, 12.575], [10.485, 2.224, 8.329], [0.404, 6.171, 9.978], [14.166, 2.524, 4.234], [2.276, 4.761, 4.825], [7.358, 5.464, 0.178], [5.478, 0.966, 13.99], [5.785, 8.762, 8.559], [10.989, 10.447, 8.161], [8.91, 14.384, 14.258], [4.06, 13.828, 9.141], [13.49, 4.954, 1.08]], "Ge": [[10.168, 3.79, 0.56], [0.344, 3.503, 7.824], [10.185, 13.792, 3.944], [8.393, 3.049, 9.371], [3.034, 8.422, 10.176], [1.316, 12.238, 14.213], [7.996, 14.455, 11.948], [8.358, 4.758, 6.472], [5.623, 0.02, 6.331], [11.478, 12.739, 11.016], [8.909, 7.295, 8.781], [6.594, 8.743, 2.362], [2.677, 12.297, 6.352], [3.619, 6.81, 1.684], [3.379, 9.58, 4.036], [9.691, 9.263, 2.394], [4.517, 13.853, 12.655], [8.878, 12.961, 6.598], [1.147, 12.228, 3.11], [4.073, 4.121, 0.313], [13.624, 1.261, 10.512], [12.231, 10.884, 2.81]], "Se": [[3.638, 11.961, 13.81], [11.366, 2.033, 14.301], [13.883, 1.898, 6.575], [5.596, 8.879, 4.509], [6.361, 12.736, 11.625], [0.898, 2.393, 9.839], [2.343, 9.939, 6.133], [3.321, 11.426, 2.574], [13.894, 7.483, 13.43], [11.082, 13.764, 6.143], [2.071, 7.793, 3.168], [3.559, 1.77, 0.456], [1.912, 12.886, 8.496], [3.138, 0.203, 11.053], [8.451, 7.259, 2.747], [8.135, 4.181, 4.191], [7.875, 10.565, 1.536], [7.525, 14.559, 7.756], [0.692, 10.041, 0.113], [4.982, 4.966, 2.409], [11.268, 10.428, 10.55], [11.825, 12.625, 13.378], [5.038, 8.407, 0.614], [11.795, 13.178, 2.303], [13.793, 5.501, 8.112], [3.996, 1.044, 7.691], [9.568, 12.095, 13.822], [1.218, 13.623, 5.018], [9.748, 1.254, 3.162], [0.156, 12.839, 12.222], [4.36, 10.332, 9.737], [9.579, 5.592, 13.863], [10.746, 9.969, 4.417], [11.607, 9.421, 1.001], [2.647, 8.055, 12.473], [14.716, 2.895, 0.9], [11.509, 4.587, 2.385], [7.672, 8.84, 10.103], [5.014, 12.463, 5.966], [0.896, 8.413, 9.142], [5.993, 1.282, 4.356], [9.731, 14.199, 10.35], [11.064, 8.05, 8.039], [4.528, 6.812, 9.277], [7.761, 7.042, 6.7], [10.641, 4.274, 7.039], [2.485, 4.303, 7.191], [8.124, 12.676, 4.353], [6.779, 3.475, 7.676], [0.603, 13.652, 1.286], [14.379, 10.439, 3.687], [8.654, 11.061, 7.98], [2.153, 5.55, 0.321]], "Te": [[14.416, 5.135, 4.417], [13.23, 13.71, 9.311], [5.497, 4.94, 13.046], [12.902, 6.635, 11.261], [7.767, 3.004, 1.056], [6.664, 13.993, 0.857], [2.042, 2.323, 3.857], [11.703, 3.027, 10.516], [14.481, 0.589, 12.912], [7.107, 2.11, 11.419], [8.934, 5.36, 10.51]]}}, "run_times": ["melt and quench on a learned NEP in LAMMPS, and an anneal on PET-MAD-S 1.6, 6 runs (100 atoms): 775 to 813 s each on 4 vCPUs (AMD EPYC).", "r²SCAN+rVV10 relaxation in VASP, 6 runs (100 atoms): 692 to 1,954 s each on 16 vCPUs (AMD EPYC, Intel Xeon).", "r²SCAN response to a field in VASP, 3 runs (100 atoms): 1,455 to 2,174 s each on 16 vCPUs (AMD EPYC).", "r²SCAN+rVV10 force constants in VASP, 3 runs (100 atoms): 663 to 771 s each on 16 vCPUs (AMD EPYC).", "r²SCAN+rVV10 elastic constants in VASP, 6 runs (100 atoms): 663 to 1,872 s each on 16 vCPUs (AMD EPYC, Intel Xeon).", "HSE06 levels in VASP, 4 runs (100 atoms): 135 to 560 s each on 16 vCPUs (AMD EPYC, Intel Xeon).", "r²SCAN optical spectrum in VASP, 4 runs (100 atoms): 363 to 1,204 s each on 16 vCPUs (AMD EPYC, Intel Xeon).", "r²SCAN response to a field in VASP, with no result: 5,471 s on 16 vCPUs (AMD EPYC)."]}